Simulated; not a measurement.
{"title": "Cl* + H* → HCl(g), at the two atoms of one dimer (Ge–Cl and Ge–H) on otherwise Cl-covered Si(001)-2×1", "sort": "recombinative desorption", "process": "epitaxy on Si from the vapour, or its doping, pretreatment or contamination", "equation": "Cl* + H* → HCl(g)", "surface": "Cl-covered Si(001)-2×1: rows of dimers, eight to a cell. Each dangling bond bears Cl, except at the reacting site. The site is the two atoms of one dimer (Ge and Ge), of which the first bears Cl and the second H. In the equation, * marks a group on the surface.", "series": [{"series": "recombinative desorption, as the cover of the other sites changes (reaction: Cl* + H* → HCl(g); crystal: Si; face: (001)-2×1; at the two atoms of one dimer (Ge–Cl and Ge–H))", "what_changes": "the cover of the other sites", "here": "Cl"}, {"series": "recombinative desorption, as the reaction changes (crystal: Si; face: (001)-2×1; cover of the other sites: Cl; site: the two atoms of one dimer; site's atoms: Ge and Ge)", "what_changes": "the reaction", "here": "Cl* + H* → HCl(g), at the two atoms of one dimer (Ge–Cl and Ge–H)"}, {"series": "recombinative desorption, as the site's atoms change (reaction: Cl* + H* → HCl(g); crystal: Si; face: (001)-2×1; cover of the other sites: Cl; site: the two atoms of one dimer)", "what_changes": "the site's atoms", "here": "at the two atoms of one dimer (Ge–Cl and Ge–H)"}, {"series": "recombinative desorption, as the face changes (reaction: Cl* + H* → HCl(g); crystal: Si; cover of the other sites: Cl; site's atoms: Ge and Ge)", "what_changes": "the face", "here": "(001)-2×1, at the two atoms of one dimer (Ge–Cl and Ge–H)"}], "method": {"slab": "The slab has 7 atomic layers, and was built at the bulk's r²SCAN+rVV10 lattice constants. Its lowest two layers are held, as is the underside's ending of H. The top's reconstruction and cover were chosen, and weren't tested against others. For this record DFT relaxed all but the 64 held atoms of the slab's 160 (Ge₂Si₁₁₀H₃₃Cl₁₅), in a periodic cell of 15.37 by 15.37 Å at 90° (2.36 nm²) that is 25 Å high.", "dft": "Plane-wave PAW DFT in our DFT code, with a cutoff of 510 eV (around which the plane waves fade out), the single k-point (0.25, 0.25), Gaussian smearing of 0.02 eV and a dipole correction. Each gas is one molecule in a box, at the same cutoff. Structures were converged on r²SCAN+rVV10's own forces, to 0.03 eV/Å unless a doubt says otherwise, by our optimiser, in which a learned potential only chooses the next point. Each energy is then a single point with a search for lower electronic states, magnetic ones included. The values in HSE06-D3(BJ), rev-vdW-DF2, RPBE and ωB97M-V are such single points on r²SCAN+rVV10's structures, and not those methods' own minima or saddles. RPBE has no dispersion term, so can put a state that dispersion binds, as it does a large adsorbed molecule, far too high.", "search": "Paths were searched with the potential PET-MAD (PET-MAD-S 1.6, learned from r²SCAN without spin), with D3(BJ) added. From 3 choices of reacting atoms it relaxed 189 poses with the bonds half made, tried to climb from 3 of them to saddles, and drove the bonds from 20 other starts, and found 23 paths, repeats included. One of the lowest paths was then tried in DFT. Each saddle has a negative curvature in DFT, and was followed down on both sides. A lower path, or another reaction altogether, may exist.", "clusters": "A value “on a cluster” is the slab's in ωB97M-V, plus the named method's less ωB97M-V's on H13ClGe2Si7, which is cut from each structure around the reacting atoms, with H on its 12 cut bonds. A gas is its own cluster. Those runs are our DFT code's, all-electron and scalar-relativistic, with the functionals in x2c-TZVPPall with added diffuse functions, and with no counterpoise correction. CCSD(T) is on restricted Hartree–Fock orbitals, with a frozen core and frozen natural orbitals, in x2c-TZVPPall, and MP2 adds the step to x2c-QZVPPall with diffuse functions, without extrapolating. Whatever the cluster leaves out, such as most of a molecule's binding by dispersion, stays the hybrid's. As a test of the cut, the change from r²SCAN+rVV10 to ωB97M-V in the barrier differs by 0.00 eV between cluster and slab, or 0% of that value.", "zero_point_terms": "They are harmonic, from the vibrations of 8 atoms at and around the reacting bonds, with all the others held. Each is for r²SCAN+rVV10's own states, and needn't suit a method whose value is between others.", "warnings": "The optimiser's points go through the program's interface for dynamics, which can warn of a trajectory's energy whenever the search jumps to an unrelated structure. A real change of electronic state at a given structure shows against its single point, and is then listed as a doubt."}, "known_errors": ["This sort of step missed our check against measurements. Against 6 measured barriers to the desorption of H₂ from Si, Ge and diamond, and of HCl and HBr from Ge, with zero-point terms added and the lowest of our mechanisms for each, r²SCAN+rVV10 was off by 0.33 eV on average (15% of their mean size), and too high in 4. On the same structures the error was 0.34 eV (15%) in HSE06-D3(BJ), 0.43 eV (19%) in rev-vdW-DF2, 0.49 eV (21%) in RPBE. Of 8 differences over 0.3 eV between those cases, r²SCAN+rVV10 had the right sign in 8, and was off by 0.63 eV (39%) on average. Most of the references rest on desorption peaks with an assumed prefactor, and are uncertain by about 15%. The largest misses, on diamond, are each for one mechanism. ", "In 94 random steps of this kind, a second search with two to four times the tries found a path more than 0.1 eV lower, or one with no barrier, in 6, where barriers averaged 1.0 eV. Six slower ones hadn't ended, and neither search can find a mechanism that wasn't among its routes.", "On our structures, mostly of non-metals, VASP's single points repeated 133 of r²SCAN+rVV10's barriers to 0.008 eV on average (1% of their mean size), and 159 reaction energies to 0.012 eV (1%). A finer k-mesh moved such values by under 0.01 eV on average (under 1%), and by 0.17 eV at most.", "Energies are electronic ones, extrapolated to no smearing, with no zero-point, thermal or entropy terms and no spin–orbit coupling. They hold for this slab and coverage, and the slab's size wasn't varied for this case."], "reacting_bonds": {"site_and_mechanism": "the two groups join and leave", "bonds_to_form": ["Cl160–H159"], "bonds_to_break": ["Ge12–H159"], "pairs_that_the_search_drew_together": ["Ge12–Cl160"], "bonds_free_to_break_or_stay": ["Ge11–Cl160"]}, "outcome": "One saddle was found on the path. The path's largest rise is from the surface before the step to the products apart.", "values": [{"quantity": "barrier", "definition": "The energy of the saddle less that of the surface before the step.", "eV": {"r²SCAN+rVV10": 1.73, "CCSD(T) on a cluster": 1.89, "HSE06-D3(BJ)": 1.71, "rev-vdW-DF2": 1.47, "RPBE": 1.48, "ωB97M-V": 1.92}, "agreement": "The slab's 4 methods with dispersion span 0.45 eV, or 26% of r²SCAN+rVV10's value.", "zero_point_term_to_add_eV": {"r²SCAN+rVV10": -0.07}}, {"quantity": "reverse barrier", "definition": "The energy of the saddle less that of the path's end.", "eV": {"r²SCAN+rVV10": 0.08, "CCSD(T) on a cluster": 0.25, "HSE06-D3(BJ)": 0.12, "rev-vdW-DF2": 0.13, "RPBE": 0.16, "ωB97M-V": 0.27}, "agreement": "The slab's 4 methods with dispersion span 0.19 eV.", "zero_point_term_to_add_eV": {"r²SCAN+rVV10": -0.05}}, {"quantity": "largest rise", "definition": "Each method's own largest rise from one state to a later one, between the reactants and the products, among the states that it calculated. In r²SCAN+rVV10 it's from the surface before the step to the products apart.", "eV": {"r²SCAN+rVV10": 2.11, "CCSD(T) on a cluster": 2.09, "HSE06-D3(BJ)": 2.07, "rev-vdW-DF2": 1.75, "RPBE": 1.48, "ωB97M-V": 2.17}, "agreement": "The slab's 4 methods with dispersion span 0.42 eV, or 20% of r²SCAN+rVV10's value.", "zero_point_term_to_add_eV": {"r²SCAN+rVV10": -0.07}}, {"quantity": "reaction energy", "definition": "The energy of the products apart less that of the surface before the step. It's negative where the step releases energy. The surface after is the lowest of 3 relaxed forms.", "eV": {"r²SCAN+rVV10": 2.11, "CCSD(T) on a cluster": 2.09, "HSE06-D3(BJ)": 2.07, "rev-vdW-DF2": 1.75, "RPBE": 1.35, "ωB97M-V": 2.17}, "agreement": "The slab's 4 methods with dispersion agree on the sign, and span 0.42 eV, or 20% of r²SCAN+rVV10's value. RPBE, without dispersion, has the same sign as r²SCAN+rVV10.", "zero_point_term_to_add_eV": {"r²SCAN+rVV10": -0.07}}, {"quantity": "reaction energy before anything leaves", "definition": "The energy of the path's end less that of the surface before the step.", "eV": {"r²SCAN+rVV10": 1.65, "CCSD(T) on a cluster": 1.64, "HSE06-D3(BJ)": 1.6, "rev-vdW-DF2": 1.33, "RPBE": 1.32, "ωB97M-V": 1.65}, "agreement": "The slab's 4 methods with dispersion agree on the sign, and span 0.32 eV, or 19% of r²SCAN+rVV10's value. RPBE, without dispersion, has the same sign as r²SCAN+rVV10.", "zero_point_term_to_add_eV": {"r²SCAN+rVV10": -0.02}}, {"quantity": "desorption energy of what leaves", "definition": "The energy of the products apart less that of the path's end. It includes the surface's relaxation afterwards, and no barrier to it was searched for.", "eV": {"r²SCAN+rVV10": 0.46, "CCSD(T) on a cluster": 0.44, "HSE06-D3(BJ)": 0.48, "rev-vdW-DF2": 0.42, "RPBE": 0.03, "ωB97M-V": 0.52}, "agreement": "The slab's 4 methods with dispersion agree on the sign, and span 0.10 eV, or 22% of r²SCAN+rVV10's value.", "zero_point_term_to_add_eV": {"r²SCAN+rVV10": -0.04}}], "rate_constants": {"about": "log₁₀ of rates in s⁻¹ over one saddle at one site, by harmonic transition-state theory. Each takes its method's energies, and r²SCAN+rVV10's quantum vibrations of the atoms that the zero-point terms cover, with those under 50 cm⁻¹ raised to that. The spread is that of the methods with dispersion. It isn't the whole error, since tunnelling, other paths, anharmonic motion and the other atoms' entropy are left out. None is given where a barrier is too low for the theory, or from a molecule that the method binds by under 3kT. They haven't been checked against measurements, and aren't rates of growth or etching.", "tables": [{"of": "From the surface before the step over the saddle. The products lie above this saddle, so the whole step can be far slower.", "rates": [{"celsius": 400, "log10_per_second": {"r²SCAN+rVV10": 0.5, "CCSD(T) on a cluster": -0.7, "HSE06-D3(BJ)": 0.6, "rev-vdW-DF2": 2.5, "RPBE": 2.4, "ωB97M-V": -0.9}, "spread_in_decades": 3.4}, {"celsius": 600, "log10_per_second": {"r²SCAN+rVV10": 3.4, "CCSD(T) on a cluster": 2.5, "HSE06-D3(BJ)": 3.5, "rev-vdW-DF2": 4.9, "RPBE": 4.8, "ωB97M-V": 2.3}, "spread_in_decades": 2.6}, {"celsius": 800, "log10_per_second": {"r²SCAN+rVV10": 5.2, "CCSD(T) on a cluster": 4.5, "HSE06-D3(BJ)": 5.3, "rev-vdW-DF2": 6.5, "RPBE": 6.4, "ωB97M-V": 4.3}, "spread_in_decades": 2.2}, {"celsius": 1000, "log10_per_second": {"r²SCAN+rVV10": 6.5, "CCSD(T) on a cluster": 5.8, "HSE06-D3(BJ)": 6.6, "rev-vdW-DF2": 7.5, "RPBE": 7.5, "ωB97M-V": 5.7}, "spread_in_decades": 1.8}]}, {"of": "Backwards from the path's end over the saddle. The molecule can desorb instead, so this doesn't rank gases by how readily they react.", "rates": [{"celsius": 400, "log10_per_second": {"r²SCAN+rVV10": null, "CCSD(T) on a cluster": 10.0, "HSE06-D3(BJ)": 11.0, "rev-vdW-DF2": 10.9, "RPBE": null, "ωB97M-V": 9.8}}, {"celsius": 600, "log10_per_second": {"r²SCAN+rVV10": null, "CCSD(T) on a cluster": 10.3, "HSE06-D3(BJ)": 11.1, "rev-vdW-DF2": 11.0, "RPBE": null, "ωB97M-V": 10.2}}, {"celsius": 800, "log10_per_second": {"r²SCAN+rVV10": null, "CCSD(T) on a cluster": 10.5, "HSE06-D3(BJ)": 11.1, "rev-vdW-DF2": 11.0, "RPBE": null, "ωB97M-V": 10.4}}, {"celsius": 1000, "log10_per_second": {"r²SCAN+rVV10": null, "CCSD(T) on a cluster": 10.6, "HSE06-D3(BJ)": 11.2, "rev-vdW-DF2": 11.1, "RPBE": null, "ωB97M-V": 10.5}}]}]}, "states": {"about": "All of these are r²SCAN+rVV10's, unless a key names another method. An atom's number is its place in the cell, and a bonded neighbour is any atom within about 1.3 times the sum of the covalent radii, which at a saddle can be a mere contact. Energies count from the surface before the step, with any arriving gas far away. An imaginary wavenumber is from DFT's curvature along a direction that the optimiser's model gave, so its size is a lower limit. Stiff vibrations are the harmonic ones above 1300 cm⁻¹, of the atoms around the reacting bonds alone. Bader's charges are left out where their basins were doubtful, and on a slab with covalent bonds between like atoms, where their signs can mislead. Löwdin's are on another scale, and are too positive by the electrons that their orbitals miss, as their mean shows. A slab's gap and edges are those of the whole thin slab at its k-points, surface states and underside included, so they aren't the material's own. Those points omit Γ, so they can overstate even the slab's gap, and serve only to compare states. Where a molecule has no bound empty level, its LUMO is a state of its box. The dipole is the whole cell's, and is positive where its positive end is on top.", "in_order": [{"state": "the surface before the step", "is": "a minimum", "energy_eV": 0.0, "lengths_Å": {"Cl160–H159": 3.87, "Ge12–H159": 1.53, "Ge12–Cl160": 3.84, "Ge11–Cl160": 2.17}, "stiff_vibrations_per_cm": [2109], "bonded_neighbours_Å": {"Ge11": "Cl160 2.17, Si23 2.40, Si27 2.40, Ge12 2.49", "Ge12": "H159 1.53, Si24 2.39, Si28 2.39, Ge11 2.49", "H159": "Ge12 1.53", "Cl160": "Ge11 2.17"}, "loewdin_charges_e": {"Ge11": 0.29, "Ge12": 0.07, "H159": 0.02, "Cl160": -0.23, "mean of all atoms": 0.04}, "gap_eV": {"r²SCAN+rVV10": 1.85, "HSE06-D3(BJ)": 2.32}, "band_edges_from_the_vacuum_eV": {"r²SCAN+rVV10": {"highest_filled": -6.37, "lowest_empty": -4.52}, "HSE06-D3(BJ)": {"highest_filled": -6.71, "lowest_empty": -4.39}}, "dipole_e_Å": -1.19}, {"state": "the path's start", "is": "a minimum", "energy_eV": 0.0, "lengths_Å": {"Cl160–H159": 3.87, "Ge12–H159": 1.53, "Ge12–Cl160": 3.84, "Ge11–Cl160": 2.17}}, {"state": "the saddle", "is": "a saddle", "energy_eV": 1.73, "lengths_Å": {"Cl160–H159": 1.42, "Ge12–H159": 2.11, "Ge12–Cl160": 3.32, "Ge11–Cl160": 2.51}, "angles_deg": {"Ge12–H159–Cl160": 140, "Ge11–Cl160–H159": 72}, "imaginary_wavenumber_per_cm": 176, "stiff_vibrations_per_cm": [1360], "bonded_neighbours_Å": {"Ge11": "Si23 2.38, Si27 2.38, Cl160 2.51, Ge12 2.51", "Ge12": "Si28 2.44, Si24 2.44, Ge11 2.51", "H159": "Cl160 1.42", "Cl160": "H159 1.42, Ge11 2.51"}, "loewdin_charges_e": {"Ge11": 0.22, "Ge12": -0.17, "H159": 0.21, "Cl160": -0.05, "mean of all atoms": 0.04}, "gap_eV": {"r²SCAN+rVV10": 1.77, "HSE06-D3(BJ)": 2.2}, "dipole_e_Å": -1.02}, {"state": "the path's end", "is": "a minimum", "energy_eV": 1.65, "lengths_Å": {"Cl160–H159": 1.29, "Ge12–H159": 3.28, "Ge12–Cl160": 3.98, "Ge11–Cl160": 2.71}, "stiff_vibrations_per_cm": [2848], "bonded_neighbours_Å": {"Ge11": "Si23 2.39, Si27 2.39, Ge12 2.53, Cl160 2.71", "Ge12": "Si28 2.47, Si24 2.47, Ge11 2.53", "H159": "Cl160 1.29", "Cl160": "H159 1.29, Ge11 2.71"}, "loewdin_charges_e": {"Ge11": 0.19, "Ge12": -0.15, "H159": 0.29, "Cl160": -0.01, "mean of all atoms": 0.04}, "gap_eV": {"r²SCAN+rVV10": 1.61, "HSE06-D3(BJ)": 2.03}, "dipole_e_Å": -0.85}, {"state": "the surface after the step", "is": "a minimum", "bonded_neighbours_Å": {"Ge11": "Si23 2.38, Si27 2.38, Ge12 2.49", "Ge12": "Si24 2.48, Si28 2.48, Ge11 2.49"}, "loewdin_charges_e": {"Ge11": 0.21, "Ge12": -0.08, "mean of all atoms": 0.04}, "gap_eV": {"r²SCAN+rVV10": 1.22, "HSE06-D3(BJ)": 1.66}, "band_edges_from_the_vacuum_eV": {"r²SCAN+rVV10": {"highest_filled": -6.21, "lowest_empty": -4.99}, "HSE06-D3(BJ)": {"highest_filled": -6.49, "lowest_empty": -4.83}}, "dipole_e_Å": -1.11}, {"state": "the leaving gas", "is": "a molecule of HCl", "lengths_Å": {"Cl160–H159": 1.28}, "stiff_vibrations_per_cm": [2973], "bonded_neighbours_Å": {"H159": "Cl160 1.28", "Cl160": "H159 1.28"}, "loewdin_charges_e": {"H159": 0.28, "Cl160": -0.19, "mean of all atoms": 0.05}, "homo_lumo_gap_eV": {"r²SCAN+rVV10": 7.77, "HSE06-D3(BJ)": 8.29}}]}, "structures": {"about": "Positions in Å of the reacting groups and the atoms that hold them, with the vacuum along +z. The slab is periodic in its plane, so two bonded atoms may be printed a cell apart. The minima and saddles are r²SCAN+rVV10's.", "the path's start": "Ge11 8.40 7.69 15.00; Ge12 10.89 7.69 15.06; Si23 7.78 5.73 13.76; Si24 11.44 5.75 13.77; Si27 7.78 9.65 13.76; Si28 11.44 9.62 13.77; H159 11.42 7.69 16.49; Cl160 7.58 7.69 17.01", "the saddle": "Ge11 8.59 7.69 14.75; Ge12 11.04 7.69 15.32; Si23 7.76 5.70 13.75; Si24 11.45 5.82 13.81; Si27 7.76 9.68 13.75; Si28 11.45 9.56 13.81; H159 9.73 7.68 16.96; Cl160 8.34 7.69 17.25", "the path's end": "Ge11 8.67 7.69 14.76; Ge12 11.10 7.69 15.44; Si23 7.77 5.72 13.74; Si24 11.43 5.85 13.82; Si27 7.77 9.66 13.74; Si28 11.43 9.52 13.82; H159 8.74 7.69 17.72; Cl160 7.55 7.69 17.23"}, "run_times": ["relaxations with the learned potential PET-MAD and D3(BJ) (160 atoms): 23 s on 8 vCPUs (Intel Xeon).", "search for the step's paths with the learned potential PET-MAD and D3(BJ) (160 atoms): 1,251 s on 16 vCPUs (Intel Xeon).", "r²SCAN+rVV10 relaxation in our DFT code, with the learned potential PET-MAD choosing the steps, 4 runs (158 to 160 atoms): 71 to 148 s each on 16 vCPUs (AMD EPYC, Intel Xeon).", "r²SCAN+rVV10 single point in our DFT code, with a search for lower electronic states, 8 runs (158 to 160 atoms): 101 to 1,599 s each on 16 vCPUs (AMD EPYC, Intel Xeon).", "r²SCAN+rVV10 search for saddles and their ends in our DFT code, with the learned potential PET-MAD choosing the steps (160 atoms): 1,964 s on 16 vCPUs (Intel Xeon).", "r²SCAN+rVV10 relaxation of a molecule in our DFT code, with the learned potential PET-MAD choosing the steps (2 atoms): 59 s on 8 vCPUs (Intel Xeon).", "r²SCAN+rVV10 single point of a molecule in our DFT code, with a search for lower electronic states (2 atoms): 66 s on 8 vCPUs (Intel Xeon).", "rev-vdW-DF2 single point of a molecule in our DFT code, with a search for lower electronic states (2 atoms): 54 s on 8 vCPUs (Intel Xeon).", "RPBE single point of a molecule in our DFT code, with a search for lower electronic states (2 atoms): 43 s on 8 vCPUs (Intel Xeon).", "HSE06-D3(BJ) single point of a molecule in our DFT code, with a search for lower electronic states (2 atoms): 18 s on 8 vCPUs (Intel Xeon).", "ωB97M-V single point of a molecule in our DFT code, with a search for lower electronic states (2 atoms): 50 s on 8 vCPUs (Intel Xeon).", "rev-vdW-DF2 single point in our DFT code, with a search for lower electronic states (160 atoms): 118 s on 16 vCPUs (AMD EPYC).", "RPBE single point in our DFT code, with a search for lower electronic states (160 atoms): 92 s on 16 vCPUs (AMD EPYC).", "HSE06-D3(BJ) single point in our DFT code, with a search for lower electronic states (160 atoms): 27 s on one H200.", "ωB97M-V single point in our DFT code, with a search for lower electronic states (160 atoms): 64 s on one H200.", "rev-vdW-DF2 single points on 3 structures in our DFT code, with a search for lower electronic states (160 atoms): 296 s on 16 vCPUs (AMD EPYC).", "RPBE single points on 3 structures in our DFT code, with a search for lower electronic states (160 atoms): 261 s on 16 vCPUs (AMD EPYC).", "HSE06-D3(BJ) single points on 3 structures in our DFT code, with a search for lower electronic states (160 atoms): 62 s on one H200.", "ωB97M-V single points on 3 structures in our DFT code, with a search for lower electronic states (160 atoms): 196 s on one H200.", "r²SCAN+rVV10 force constants by finite differences in our DFT code, 4 runs (158 to 160 atoms): 483 to 983 s each on 16 vCPUs (AMD EPYC, Intel Xeon).", "r²SCAN+rVV10 force constants by finite differences in our DFT code (2 atoms): 91 s on 8 vCPUs (Intel Xeon).", "single points of a molecule or a capped cluster in HSE06-D3(BJ), ωB97M-V, r²SCAN+rVV10, in a triple-zeta basis, in our DFT code, 5 runs (2 to 23 atoms): 14 to 169 s each on 8 vCPUs (AMD EPYC, Intel Xeon).", "CCSD(T) of a molecule or a capped cluster in a triple-zeta basis, with MP2 in a quadruple-zeta one, in our DFT code, 4 runs (21 to 23 atoms): 113 to 474 s each on 32 vCPUs (AMD EPYC, Intel Xeon).", "CCSD(T) of a molecule or a capped cluster in a triple-zeta basis, with MP2 in a quadruple-zeta one, in our DFT code (2 atoms): 17 s on 8 vCPUs (Intel Xeon)."]}